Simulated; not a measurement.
{"formula": "BaAm(PO4)2", "space_group": "C2/c", "property": "magnetic ground state among collinear orders", "method": {"name": "r²SCAN", "program": "dft", "known_error": "On compounds of Ce, Yb and the actinides in our tests, it told rightly whether a magnet has a net moment or is an antiferromagnet in 29 of 41, and gave moments to 30 of 43 that have no magnetic order."}, "notes": ["The moments are spins alone, and a site's is that within a sphere whose radius is about 0.4 of its atom's shortest bond.", "A label such as O3 counts that element's sites, in the structure's order.", "The values with spin–orbit coupling rest on a further run, with no atom moved and the spins started along c. All the others leave it out.", "Nearly all the compounds of Am from which the hull is built are copies of like elements' compounds, so a missing competing phase is likelier than usual.", "A partly filled 5f shell has several states in r²SCAN, and a calculation can end in one that is up to 0.1 eV per atom above the lowest, with another gap and another ranking of the magnetic orders. In our tests against measurement, r²SCAN bound trivalent americium too weakly, by about 0.8 eV for each Am atom, and tetravalent by 0.4. So it can make americium divalent where it really isn't.", "The moments on americium are the spins alone, without the orbital moment, which opposes the spin and is usually as large or larger. The real moments on americium, and their order, may be quite different, or they may vanish.", "r²SCAN puts the filled 5f levels of americium too high and the empty ones too low, so the real gap may be much wider than r²SCAN's, as it was by 1.5 to 2 eV in our tests of three dioxides."], "caution": "Some of these results are doubtful; see the notes after them.", "values": {"magnetic_order": "ferromagnetic", "kind_of_order_is_decided_in_this_method": false, "net_moment_μB_per_formula_unit": 5.0, "magnetisation_T": 0.38, "site_moments_μB": {"Am": 4.8, "O3": -0.04, "O4": -0.04}, "with_spin_orbit": {"sizes_of_spin_moments_μB": {"Am": 4.57}, "net_spin_moment_μB_per_formula_unit": 4.83}, "without_it_on_the_same_k_points": {"sizes_of_spin_moments_μB": {"Am": 4.8}, "net_spin_moment_μB_per_formula_unit": 5.0}, "list_of_orders": [{"order": "parallel spins", "energy_meV_per_magnetic_atom": 0}, {"order": "spins opposed in none of the Am–Am pairs at 5.08 Å, all at 6.93 Å and all at 7.08 Å", "energy_meV_per_magnetic_atom": 0.5}, {"order": "spins opposed in half of the Am–Am pairs at 5.08 Å, none at 6.93 Å and half at 7.08 Å", "energy_meV_per_magnetic_atom": 1.5}, {"order": "spins opposed in half of the Am–Am pairs at 5.08 Å, all at 6.93 Å and half at 7.08 Å", "energy_meV_per_magnetic_atom": 1.9}, {"order": "spins opposed in all of the Am–Am pairs at 5.08 Å, half at 6.93 Å and half at 7.08 Å", "energy_meV_per_magnetic_atom": 2.4}]}, "structure": {"cell": {"a": 12.8, "b": 5.332, "c": 9.313, "beta": 102.58}, "sites": [["Ba", "4c", 0.25, 0.25, 0], ["Am", "4e", 0, 0.1915, 0.25], ["P", "8f", 0.0892, 0.259, 0.6116], ["O", "8f", 0.0295, 0.1932, 0.9116], ["O", "8f", 0.1157, 0.4866, 0.1879], ["O", "8f", 0.1253, 0.2722, 0.4634], ["O", "8f", 0.1483, 0.0416, 0.7064]], "relaxed_in": "r²SCAN", "starting_structure": "a guess, made by putting other elements into another crystal's structure, with its cell estimated from like compounds, by learned potentials and a fit to DFT's volumes"}, "ground_state": {"method": "r²SCAN", "program": "dft", "energy_above_hull_meV_per_atom": 0}, "notes_on_the_results": {"notes": ["By their coarse meshes of k-points, the list's energies can be several meV off.", "The magnetic order is undecided, since the lowest states are too close to rank with confidence. One of them has opposed spins and no net moment, and the values are for another.", "This is the lowest state found from ten collinear starts. The list's distances and energies, per Am, are from rougher runs with fewer k-points, on the structure relaxed from parallel spins. With the full k-points, and relaxed only where that promised a gain, the best other state lies 0.5 meV per Am higher. In the rougher runs, an opposed order at +3.1 meV per Am has a gap in r²SCAN that is 0.22 eV wider than parallel spins'. The list leaves out further states, from +2.4 up."]}}